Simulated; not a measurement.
{"formula": "RbBaUSe4", "space_group": "I4mm", "property": "band gap", "method": {"name": "HSE06, without phonons or spin–orbit coupling", "program": "dft", "known_error": "We have no test on such magnets, and in our tests on four magnetic dioxides of actinides HSE06 missed the measured gap by 0.3 eV on average."}, "notes": ["Whether the gap is direct is judged in the zone of the magnetic cell, which is twice as large as the crystal's primitive cell and folds its bands.", "Spin–orbit coupling, which is left out, splits a partly filled f shell, and may change this gap markedly.", "The remaining notes are on the crystal's structure and ground state.", "A partly filled 5f shell has several states in r²SCAN, and a calculation can end in one that is up to 0.1 eV per atom above the lowest, with another gap and another ranking of the magnetic orders.", "The ground state's moments on uranium are the spins alone, without the orbital moments that spin–orbit coupling brings. The real moments on uranium, and their order, may be quite different, or they may vanish.", "r²SCAN puts the filled 5f levels of uranium too high and the empty ones too low, so the real gap may be much wider than r²SCAN's.", "r²SCAN+rVV10 can choose the wrong magnetic order, or give one to a crystal that really has none."], "values": {"band_gap_eV": 1.55, "gap_type": "indirect", "least_direct_gap_eV": 1.63, "band_gap_with_spin_orbit_eV": null}, "structure": {"cell": {"a": 5.409, "c": 16.51}, "sites": [["Rb", "2a", 0, 0, 0], ["Ba", "2a", 0, 0, 0.281], ["U", "2a", 0, 0, 0.6383], ["Se", "2a", 0, 0, 0.4773], ["Se", "2a", 0, 0, 0.802], ["Se", "4b", 0, 0.5, 0.1471]], "relaxed_in": "r²SCAN+rVV10", "starting_structure": "a calculated one from the Alexandria database"}, "ground_state": {"method": "r²SCAN+rVV10", "program": "dft", "energy_above_hull_meV_per_atom": 39, "band_gap_eV": 0.89, "band_gap_with_spin_orbit_eV": 0.71, "magnetic_order": "antiferromagnetic"}, "notes_on_the_results": {"notes": ["HSE06 with spin–orbit coupling isn't set up here for magnets. The change that the coupling makes in r²SCAN+rVV10 would leave a gap of 1.38 eV, but what it does to this partly filled shell there needn't hold in HSE06."]}, "run_times": {"this_property": ["HSE06 single point with band energies (14 atoms, 3×3×3 k-mesh, bands at 8 k-points, spin-polarised): 28 min on 16 vCPUs (Intel Xeon).", "HSE06 single point with band energies (14 atoms, 3×3×3 k-mesh, bands at 8 k-points, spin-polarised): 9.3 min on 32 vCPUs (Intel Xeon).", "PBEsol+U single point, 2 runs (14 atoms, 6 k-points, spin-polarised): 43 to 56 s each on 4 vCPUs (Intel Xeon).", "PBEsol+U search for the lowest filling of the orbitals (14 atoms, 6 k-points, spin-polarised, light settings): 59 s on 4 vCPUs (Intel Xeon).", "Together these used 12 vCPU-hours."]}}